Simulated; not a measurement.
{"formula": "ZrIrSi", "space_group": "P-62m", "property": "Mössbauer parameters", "of": {"nucleus": "193Ir"}, "method": {"name": "r²SCAN", "program": "dft", "known_error": "These runs use's own PAW data, which differ from the ground state's."}, "notes": ["Spin–orbit coupling is left out, which can move the gradients at and beside Ir. In our tests it moved some heavy elements' by next to nothing, and Bi's in Bi₂Se₃ by over half."], "caution": "The crystal's structure or ground state is in some doubt; see the notes after the results.", "structure": {"cell": {"a": 6.461, "c": 3.973}, "sites": [["Zr", "3f", 0.4256, 0, 0], ["Ir", "3g", 0.7529, 0, 0.5], ["Si", "1a", 0, 0, 0], ["Si", "2d", "1/3", "2/3", 0.5]], "relaxed_in": "r²SCAN", "starting_structure": "a calculated one from the Alexandria database"}, "values": {"sites": {"Ir": {"isomer_shift_mm_per_s": 0.16, "quadrupole_splitting_mm_per_s": -0.83, "Vzz_1e21_V_per_m2": -5.32, "asymmetry": 0.3, "Vzz_axis": "along c"}}}, "ground_state": {"method": "r²SCAN", "program": "dft", "energy_above_hull_meV_per_atom": 36, "magnetic_order": "none"}, "notes_on_the_results": {"notes": ["The parameters are for atoms at rest. Velocities are for the γ ray of 73 keV. The splitting has the sign of eQVzz, for the ground level's tabulated quadrupole moment Q of +751 mb (Stone, IAEA, INDC(NDS)-0833, 2021).", "By Löwdin's projections in the DFT code, Ir's d orbitals hold 8.00 electrons, and dxy + dx²−y² − (dxz + dyz)/2 − dz² is −0.21, with z along the axis of Vzz. These counts move charge from anions to cations, so they compare only between sites with like neighbours, and to about 0.03 electron. A positive imbalance makes Vzz more positive, but uneven p orbitals, which aren't counted, often outweigh it.", "The isomer shift is against Ir metal, from the density at the nucleus by a straight line that is fitted to the measured shifts of 7 sites. So few sites make the known error itself unsure, and five of them are complex ions, which we calculated in salts of our own choice.", "The remaining notes are on the crystal's structure and ground state.", "The crystal lies 36 meV per atom above another structure of this formula, one from the Materials Project in space group Pnma."]}, "run_times": {"this_property": ["r²SCAN single point with electric field gradients (9 atoms, 3,549 k-points): 76 s on 4 vCPUs (Intel Xeon).", "r²SCAN single point with electric field gradients on a coarser k-mesh as a check (9 atoms, 1,600 k-points): 38 s on 4 vCPUs (Intel Xeon).", "r²SCAN single point (9 atoms, 832 k-points): 35 s on 4 vCPUs (Intel Xeon).", "Together these used 9.9 vCPU-minutes."]}}